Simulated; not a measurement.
{"formula": "NaSr2WO6", "space_group": "P2_1/c", "property": "plasma frequency and Fermi velocity", "method": {"name": "r²SCAN", "program": "The DFT code and BoltzTraP2 26.3.1", "known_error": "In our tests on 28 metals, its plasma frequencies missed the measured ones by 13% in the median and were mostly too high, most of all in the magnets Fe and FeSn, at 1.7 and 2.6 times the measured."}, "notes": ["BoltzTraP2 interpolated the bands from 570 irreducible k-points. The sums over the Fermi surface are at 300 K, without spin–orbit coupling. The plasma frequency is Drude's, unscreened. All electrons are taken to have one mean free path λ, which isn't calculated. Correlations that make electrons heavier are left out.", "These are the figures of the magnetic order that is given, and can change much with that order.", "The remaining notes are on the crystal's structure and ground state.", "Without a U, r²SCAN can turn an insulating oxide or halide with moments into a metal.", "r²SCAN can give a metal moments that are too large, or that the real one lacks, and can choose the wrong order."], "caution": "Some of these results are doubtful; see the notes after them.", "structure": {"cell": {"a": 5.73, "b": 5.989, "c": 9.822, "beta": 124.43}, "sites": [["Na", "2a", 0, 0, 0], ["Sr", "4e", 0.2272, 0.0583, 0.7444], ["W", "2d", 0.5, 0, 0.5], ["O", "4e", 0.1898, 0.1781, 0.4594], ["O", "4e", 0.2716, 0.7354, 0.4468], ["O", "4e", 0.3675, 0.0329, 0.2735]], "relaxed_in": "r²SCAN", "starting_structure": "a calculated one from the Alexandria database"}, "values": {"plasma_frequency_eV": 0.21, "rms_fermi_velocity_1e5_m_per_s": 0.57, "resistivity_times_mean_free_path_1e-16_ohm_m2": 692, "lowest_plasma_frequency_eV": 0.15, "highest_plasma_frequency_eV": 0.24, "resistivity_times_mean_free_path_along_best_axis_1e-16_ohm_m2": 562, "resistivity_times_mean_free_path_along_worst_axis_1e-16_ohm_m2": null, "spin_polarisation_of_current_percent": -100}, "ground_state": {"method": "r²SCAN", "program": "dft", "energy_above_hull_meV_per_atom": 81, "magnetic_order": "ferromagnetic", "kind_of_order_is_decided_in_this_method": false}, "notes_on_the_results": {"notes": ["The plasma frequency is 0.24 eV along b, 0.23 along c and 0.15 normal to the bc plane, with a root mean square of 0.21.", "The resistivity times λ is 562 × 10⁻¹⁶ Ω m² along b, 592 along c and 1200 normal to the bc plane, with a harmonic mean of 692. A product of over 999 isn't given as a value, since it is only rough, and the k-mesh's noise can make it far too low.", "The mean plasma frequency is 0.00 eV for the majority spin and 0.21 eV for the minority spin, which add in squares. In these sums the two spins have 0.00 and 0.07 states per eV and atom. With one relaxation time, the current's spin polarisation is 100%, in favour of the minority spin.", "A plasma frequency under 0.2 eV may be mostly the k-mesh's noise.", "In this method it has few carriers, whose number rests on a slight overlap of the bands, so these figures are only rough.", "The remaining notes are on the crystal's structure and ground state.", "The magnetic order is undecided, since the lowest states are too close to rank with confidence."]}, "run_times": {"this_property": ["r²SCAN single point with band energies, 6 runs (20 atoms, 336 k-points, spin-polarised): from 47 s (bands at 84 k-points) to 2.5 min (bands at 220 k-points) on 16 vCPUs (Intel Xeon), summing to 11 min.", "BoltzTraP2, band interpolation and Boltzmann transport, 3 runs (20 atoms, 15 bands): from 4 s (84 irreducible k-points) to 8 s (570 irreducible k-points) on 4 vCPUs (AMD EPYC), summing to 18 s.", "Together these used 2.8 vCPU-hours."]}}